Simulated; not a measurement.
{"formula": "Li4PbO4", "space_group": "Cmcm", "property": "lattice thermal conductivity", "of": {"temperature_K": 600}, "method": {"name": "the phonons' Boltzmann equation with three-phonon, four-phonon and isotope scattering, and wave-like tunnelling between branches, on forces from r²SCAN", "program": "The DFT code, phono3py 4.13 and FourPhonon 1.3, with our own scripts for the force constants", "known_error": "In our tests near 300 K, some in PBEsol, crystals that were too anharmonic for this method or had imaginary modes came out at 0.3 to 4 times the measured value."}, "notes": ["Wavevectors q are in the reciprocal axes of the conventional cell.", "The vibrations are calculated without spin–orbit coupling, which can shift them with such heavy atoms.", "The remaining notes are on the crystal's structure and ground state.", "The gap in r²SCAN is typically 20 to 30% too narrow, by our tests."], "caution": "Some of these results are doubtful; see the notes after them.", "values": {"conductivity_W_per_m_K": null}, "structure": {"cell": {"a": 8.325, "b": 7.177, "c": 6.54}, "sites": [["Li", "8e", 0.1537, 0, 0], ["Li", "8g", 0.146, 0.2569, 0.25], ["Pb", "4c", 0, 0.6434, 0.25], ["O", "8f", 0, 0.2071, 0.0219], ["O", "8g", 0.2245, 0.5155, 0.25]], "relaxed_in": "r²SCAN", "starting_structure": "a measured one from the Crystallography Open Database"}, "ground_state": {"method": "r²SCAN", "program": "dft", "energy_above_hull_meV_per_atom": 0, "magnetic_order": "none"}, "notes_on_the_results": {"notes": ["The conductivity isn't settled, since in displacements as large as thermal motion's at 600 K the cubic forces are 32.7% of the harmonic ones, and we trust force constants of the lattice at rest only up to 30%. Its phonons' widths are on average 4.7% of their frequencies. The fitted force constants give no imaginary phonon.", "The solution itself came to 3.73 W/(m K), as a mean over directions. That and the figures below may be far off, and count as no values. In our tests, crystals that were too anharmonic mostly came out at 0.4 to 0.9 times their measured conductivities, but CuI at 4 times. The force constants were fitted to the forces in 78 randomly displaced supercells, with Born charges found by perturbation theory with r²SCAN.", "By direction, the solution came to 3.70 W/(m K) along a, 2.97 along b and 4.51 along c.", "The heat capacity is 3.52 MJ/(m³ K). In displacements as large as classical thermal motion's, the cubic forces are 33% of the harmonic ones. The strongest bonds set that figure, which says little of a loosely held atom. Over all the modes, most of which carry little heat, the phonons' widths are on average 4.7% of their frequencies. Four-phonon collisions make 11% of the scattering of those that carry the heat.", "Half of the heat is carried by phonons below 51 cm⁻¹, and nine tenths below 265, in a spectrum that reaches 689 and whose widest gap runs from 105 to 156. Half is carried by free paths of over 36 nm, in modes that hold 0.45% of the heat capacity. Half is carried by phonons that are faster than 2.6 km/s, and half by those that live longer than 13 ps. These medians follow whichever modes still carry the heat, so more scattering can raise them.", "By frequency, in steps of 50 cm⁻¹ from zero, the shares of the heat are 49, 32, 0, 3, 5, 4 and 3%, with 5% above 350. By branch, counted from the lowest at each wavevector, the first 6 carry 21, 32, 21, 4, 2 and 1%, and the other 48 together 19%.", "These are the 8 modes with the largest shares of the heat on this mesh of 350 wavevectors, each with its number of equivalent wavevectors, its frequency, speed and lifetime, and their joint share: branch 2 at q = (1/5, 0, 1/7), ×4, 33 cm⁻¹, 2.9 km/s, 44 ps, 4.4%; branch 2 at q = (0, 0, 1/7), ×2, 20 cm⁻¹, 2.8 km/s, 88 ps, 4.2%; branch 1 at q = (0, 1/5, 0), ×2, 27 cm⁻¹, 2.8 km/s, 61 ps, 4.1%; branch 3 at q = (1/5, 0, 0), ×2, 42 cm⁻¹, 5.0 km/s, 24 ps, 4.1%; branch 2 at q = (1/5, 1/5, 1/7), ×8, 43 cm⁻¹, 2.8 km/s, 20 ps, 3.6%; branch 1 at q = (0, 0, 1/7), ×2, 20 cm⁻¹, 2.8 km/s, 69 ps, 3.2%; branch 3 at q = (0, 0, 1/7), ×2, 39 cm⁻¹, 5.0 km/s, 21 ps, 3.2%; branch 3 at q = (1/5, 0, 1/7), ×4, 54 cm⁻¹, 4.5 km/s, 13 ps, 3.1%. The modes nearest Γ also stand for the longer waves that the mesh misses, so their shares, and those of the lowest frequencies, depend on the mesh.", "It would be 11% higher without four-phonon scattering, the same with one isotope of each element, and the same by relaxation times, which treat every collision as resisting the flow. Tunnelling between modes gives 17% of it, or 0.65 W/(m K), which is left out of the shares of the heat above. Our own correction for the longest sound waves, which phono3py's mesh samples poorly, gives 14% of the conductivity. In grains of 100 nm, whose walls scatter every phonon, it is 2.75 W/(m K), or 74% as much. That includes 0.65 W/(m K) of tunnelling, which was calculated again with the walls' scattering added to the modes' widths. Of the heat in those grains, tunnelling aside, half is carried below 60 cm⁻¹ and nine tenths below 307, and the lowest three branches carry 63%. With tunnelling, the conductivity within such a grain is 2.70 W/(m K) along a, 2.28 along b and 3.26 along c. Tunnelling isn't calculated again for the mean values without four-phonon scattering and with one isotope of each element, but is held at 0.65 W/(m K).", "By the fitted force constants, the lowest optical mode at Γ is 79 cm⁻¹, moving the atoms mostly along b, with 94% of its kinetic energy on Pb; and the lowest mode of the waves that double the cell, at q = (1/2, 1/2, 0), is 56 cm⁻¹, moving the atoms mostly along b, with 88% of its kinetic energy on Pb. A mode can be low because its atoms are heavy, so these shares needn't show which atom is held most loosely.", "At 600 K its phonons are strongly damped. Heat then also shifts their frequencies, which is left out, and can change the value by a third or more.", "A separate calculation of its harmonic spectrum, by frozen waves, found no imaginary mode at its own wavevectors."]}, "run_times": {"this_property": ["Drawing of randomly displaced supercells: 3 s on 4 vCPUs (AMD EPYC).", "r²SCAN single point, 78 runs: from 5 s (54 atoms, 12 k-points) to 21 s (90 atoms, 18 k-points) on 16 vCPUs (AMD EPYC), summing to 13 min.", "r²SCAN single point, 4 runs (54 atoms, 2×2×2 k-mesh): 14 to 15 s each on 4 vCPUs (AMD EPYC), summing to 59 s.", "r²SCAN DFPT permittivity and Born charges with their ground state (18 atoms, 96 k-points, further k-points of its own for the field's response): 22 s on 16 vCPUs (AMD EPYC).", "phono3py and FourPhonon, phonon Boltzmann transport with three-phonon scattering and randomly sampled four-phonon processes, after a fit of force constants to given forces (18 atoms, 350 three-phonon q-points): 2.9 min on 16 vCPUs (AMD EPYC).", "Together these used 4.4 vCPU-hours."]}}